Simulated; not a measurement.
{"formula": "K2ZnSi2O6", "space_group": "C222_1", "property": "Seebeck coefficient against doping and temperature", "of": {"carriers": "holes"}, "method": {"name": "Boltzmann equation at a constant relaxation time, on r²SCAN's bands with spin–orbit coupling", "program": "The DFT code and BoltzTraP2 26.3.1", "known_error": "In our only tests with gaps over 1 eV in r²SCAN, on three oxides and TiCoSb, whose gaps reach 2.2 eV, it fell short of all 14 measured coefficients, typically by a third. Our checks add no k-points between the lines that a note describes, so a value can occasionally be off by several times what they show, above all where many bands cross near an edge, as in a supercell."}, "notes": ["Each mass is that of one parabolic band with as many holes and the same conductivity or Seebeck coefficient.", "The values without an axis are for grains of all orientations side by side.", "While one sign of carrier conducts, the coefficient depends on how the relaxation time changes with energy, and not on its length. The second set of values has scattering in proportion to the density of states, which in doped crystals missed measurements by more, nearly always falling short, and sometimes had the wrong sign.", "Doping only moves the Fermi level in the static crystal's bands, which is crude at 10²¹ per cm³. Phonon drag and polarons are left out, and whether the crystal can be so doped or so heated isn't calculated.", "The remaining notes are on the crystal's structure and ground state.", "The gap in r²SCAN is typically 20 to 30% too narrow, by our tests."], "caution": "Some of these results are doubtful; see the notes after them.", "values": {"net_doping_per_cm3": [1e+18, 1e+19, 1e+20, 1e+21], "seebeck_coefficient_microvolt_per_K": {"300 K": [740, 542, 346, 164], "600 K": [821, 623, 425, 229], "900 K": [858, 660, 462, 264]}, "seebeck_coefficient_with_scattering_by_density_of_states_microvolt_per_K": {"300 K": [642, 444, 249, 84], "600 K": [761, 563, 365, 177], "900 K": [823, 625, 427, 234]}, "seebeck_coefficient_by_axis_microvolt_per_K": {"a": {"300 K": [714, 516, 320, 140], "600 K": [806, 607, 410, 216], "900 K": [850, 652, 454, 257]}, "b": {"300 K": [726, 528, 333, 155], "600 K": [808, 610, 412, 216], "900 K": [846, 647, 449, 251]}, "c": {"300 K": [757, 558, 362, 175], "600 K": [831, 633, 435, 238], "900 K": [866, 668, 469, 271]}}, "conductivity_over_relaxation_time_1e18_per_ohm_m_s": {"300 K": [0.0043, 0.043, 0.42, 3.5], "600 K": [0.0024, 0.024, 0.24, 2.2], "900 K": [0.0017, 0.017, 0.17, 1.6]}, "conductivity_over_relaxation_time_by_axis_1e18_per_ohm_m_s": {"a": {"300 K": [0.0021, 0.02, 0.2, 1.5], "600 K": [0.00098, 0.0098, 0.096, 0.86], "900 K": [0.00066, 0.0066, 0.066, 0.62]}, "b": {"300 K": [0.0042, 0.041, 0.4, 3.2], "600 K": [0.0021, 0.021, 0.21, 1.9], "900 K": [0.0014, 0.014, 0.14, 1.3]}, "c": {"300 K": [0.0067, 0.067, 0.66, 5.9], "600 K": [0.0042, 0.042, 0.41, 3.9], "900 K": [0.0031, 0.031, 0.31, 3.0]}}, "fermi_level_below_the_valence_band_top_eV": {"300 K": [-0.16, -0.1, -0.04, 0.03], "600 K": [-0.39, -0.27, -0.15, -0.02], "900 K": [-0.64, -0.46, -0.28, -0.09]}, "conductivity_mass_in_electron_masses": {"300 K": [6.5, 6.6, 6.7, 8.0], "600 K": [12, 12, 12, 13], "900 K": [16, 16, 16, 17]}, "seebeck_mass_in_electron_masses": {"300 K": [6.8, 6.8, 6.8, 7.0], "600 K": [6.3, 6.3, 6.3, 6.1], "900 K": [5.6, 5.6, 5.6, 5.5]}, "highest_power_factor_over_relaxation_time_1e10_W_per_m_K2_s": {"300 K": 9.6, "600 K": 12, "900 K": 11}, "doping_at_that_power_factor_per_cm3": {"300 K": 9e+20, "600 K": 1e+21, "900 K": 1e+21}, "seebeck_coefficient_at_that_power_factor_microvolt_per_K": {"300 K": 176, "600 K": 229, "900 K": 264}, "gap_of_these_bands_eV": 4.69}, "structure": {"cell": {"a": 6.297, "b": 9.543, "c": 10.438}, "sites": [["K", "8c", 0.1089, 0.1736, 0.4248], ["Zn", "4b", 0, 0.8057, 0.25], ["Si", "8c", 0.1528, 0.4835, 0.637], ["O", "4a", 0.4844, 0, 0], ["O", "4b", 0, 0.451, 0.25], ["O", "8c", 0.1385, 0.0794, 0.8765], ["O", "8c", 0.2006, 0.3208, 0.6644]], "relaxed_in": "r²SCAN", "starting_structure": "a measured one from the Crystallography Open Database"}, "ground_state": {"method": "r²SCAN", "program": "dft", "energy_above_hull_meV_per_atom": 0, "magnetic_order": "none"}, "notes_on_the_results": {"notes": ["The holes are so heavy that they may hop rather than move in bands, which the calculation assumes.", "The bands have a gap of 4.69 eV, against a gap of 4.69 eV without spin–orbit coupling.", "Within 0.3 eV of their top, the valence bands have maxima at the zone-boundary point k = (0, 1, 0) (one valley), at Γ (one valley, 0.03 eV lower), at Γ (one valley, 0.05 eV lower), at the zone-boundary point k = (0, 1, 0.5) (one valley, 0.09 eV lower) and further off at other points. Here k is in the reciprocal axes of the conventional cell. Valleys with a barrier of under 15 meV between them count as one. Where two bands cross, the interpolation can make the crossing look like a valley.", "The sums count the calculated bands' states within 1.2 eV of the band edges, with BoltzTraP2's limit on the Fermi function's argument (fd._FD_XMAX) set to 60. For the second set, our script finds the mean squared velocity at each energy in bins of 0.005 meV, on up to eight randomly shifted k-meshes.", "BoltzTraP2 interpolated the bands from 247 k-points that symmetry leaves distinct, and misses further points near the edges by about 1 meV. The crystal's lattice planes lie up to 10.4 Å apart, so each k-point near a band edge was put on a line of 12 across the zone, at right angles to those planes. As a check, the sums were repeated with lines of half as many, and with a Fourier series that is smoother from one line to the next, each time with other random shifts. That changes the given tables of Seebeck coefficients and conductivities by 4% or less, with a coefficient's size taken as at least 86 μV/K and at most 500.", "The highest power factor is sought among the dopings of 10¹⁷ to 10²¹ per cm³ that give the coefficient the carriers' own sign, and leave the Fermi level within 0.5 eV of the gap. At 600 and 900 K it is still rising at one of those limits."]}, "run_times": {"this_property": ["r²SCAN+SOC single point with band energies, 3 runs (22 atoms, 32 k-points): from 34 s (bands at 25 k-points) to 2.2 min (bands at 64 k-points) on 16 vCPUs (Intel Xeon), summing to 3.6 min.", "r²SCAN+SOC single point with band energies (22 atoms, 32 k-points, bands at 164 k-points): 2.3 min on 16 vCPUs (Intel Xeon).", "BoltzTraP2, band interpolation and Boltzmann transport, 3 runs (22 atoms, 28 bands): from 35 s (247 irreducible k-points) to 38 s (167 irreducible k-points) on 4 vCPUs (AMD EPYC), summing to 1.9 min.", "BoltzTraP2, band interpolation and search for valleys (22 atoms, 28 bands, 89 irreducible k-points): 2 s on 4 vCPUs (AMD EPYC).", "Together these used 1.7 vCPU-hours."]}}